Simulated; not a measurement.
{"formula": "Sc3Mg4Al", "space_group": "Immm", "property": "surface energy and work function", "of": {"face": "(0 1 3)", "terminations": ["Sc, with Sc at 0.62 Å and Mg at 0.97 Å beneath it as cut", "Sc, with Mg at 0.35 Å beneath it as cut"]}, "method": {"name": "r²SCAN on a slab", "program": "dft", "known_error": "In our r²SCAN tests, work functions were 0.2 eV too low on average and up to 0.7 (37 faces of 16 crystals), and five elements' mean surface energies within 21% of measurement; compounds' are untested."}, "notes": ["The surface stress is rough: in our test on one face of a metal, it went from 0.8 to 1.9 N/m with the mesh and the thickness.", "The cut breaks 22.8 Sc–Mg (3.07 to 3.19 Å), 9.1 Mg–Mg (3.05 to 3.44 Å), 4.6 Sc–Al (3.05 Å) and 4.6 Sc–Sc (3.39 Å) bonds per nm², for the two new faces together.", "The slab's two sides differ, so its energy and stress are their means, and any pair of numbers is in the order of the terminations.", "The slab is bare and stoichiometric. A learned potential (PET-OMat) chose its cut and starting positions, from which r²SCAN relaxed it, with its middle held. A reconstruction may have been missed, and no other thickness was tried."], "structure": {"cell": {"a": 3.511, "b": 4.993, "c": 20.055}, "sites": [["Sc", "2a", 0, 0, 0], ["Sc", "4j", 0.5, 0, 0.3854], ["Mg", "4i", 0, 0, 0.2524], ["Mg", "4j", 0.5, 0, 0.1295], ["Al", "2c", 0.5, 0.5, 0]], "relaxed_in": "r²SCAN", "starting_structure": "a calculated one from the Alexandria database", "slab": {"atoms": 24, "thickness_A": 12.0, "surface_cell": {"a": 3.51, "b": 12.64, "gamma": 82.0}}}, "values": {"mean_surface_energy_J_per_m2": 1.19, "work_function_eV": [3.38, 3.2], "mean_tensile_surface_stress_averaged_over_directions_N_per_m": 1.3, "outer_atoms_move_out_from_slab_middle_A": [{"Sc": -0.19}, {"Sc": -0.11}]}, "ground_state": {"method": "r²SCAN", "program": "dft", "energy_above_hull_meV_per_atom": 29, "magnetic_order": "none"}, "notes_on_the_results": {"notes": ["Another cut of this face gives 1.13 J/m²."]}, "run_times": {"this_property": ["The learned potential PET-OMat, first guess at the structure, which DFT may not use (8 atoms): 10 s on 4 vCPUs (AMD EPYC).", "The learned potential PET-OMat, screening and relaxations of candidate slabs, 3 runs (at most 112 atoms): from 32 s (1 face) to 3.6 min (14 faces) on 16 vCPUs, summing to 4.8 min.", "r²SCAN relaxation in a fixed cell, 2 runs (cell with vacuum): 61 s (16 atoms, 88 k-points, 3 steps) and 2.8 min (24 atoms, 44 k-points, 4 steps) on 4 vCPUs.", "r²SCAN relaxation in a fixed cell, 4 runs (cell with vacuum): from 1.8 min (48 atoms, 22 k-points, 5 steps) to 3.5 min (48 atoms, 22 k-points, 4 steps) on 16 vCPUs (Intel Xeon), summing to 11 min.", "r²SCAN single point, 4 runs: from 95 s (8 atoms, 1,344 k-points) to 3.6 min (24 atoms, 96 k-points, cell with vacuum) on 4 vCPUs, summing to 8.7 min.", "r²SCAN single point, 7 runs: from 33 s (8 atoms, 1,360 k-points) to 2.1 min (48 atoms, 48 k-points, cell with vacuum) on 16 vCPUs, summing to 7.7 min.", "Together these used 7.2 vCPU-hours.", "These runs were for 6 cuts of its faces together."]}}